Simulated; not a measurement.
{"formula": "Y3Ni2Pd", "space_group": "P4/mmm", "property": "plasma frequency and Fermi velocity", "method": {"name": "r²SCAN", "program": "The DFT code and BoltzTraP2 26.3.1", "known_error": "In our tests on 28 metals, its plasma frequencies missed the measured ones by 13% in the median and were mostly too high, most of all in the magnets Fe and FeSn, at 1.7 and 2.6 times the measured."}, "notes": ["BoltzTraP2 interpolated the bands from 2730 irreducible k-points. The sums over the Fermi surface are at 300 K, without spin–orbit coupling. The plasma frequency is Drude's, unscreened. All electrons are taken to have one mean free path λ, which isn't calculated. Correlations that make electrons heavier are left out."], "structure": {"cell": {"a": 3.407, "c": 10.282}, "sites": [["Y", "1a", 0, 0, 0], ["Y", "2g", 0, 0, 0.3246], ["Ni", "2h", 0.5, 0.5, 0.1641], ["Pd", "1d", 0.5, 0.5, 0.5]], "relaxed_in": "r²SCAN", "starting_structure": "a calculated one from the Alexandria database"}, "values": {"plasma_frequency_eV": 5.73, "rms_fermi_velocity_1e5_m_per_s": 6.3, "resistivity_times_mean_free_path_1e-16_ohm_m2": 9.62, "lowest_plasma_frequency_eV": 5.71, "highest_plasma_frequency_eV": 5.76, "resistivity_times_mean_free_path_along_best_axis_1e-16_ohm_m2": 9.45, "resistivity_times_mean_free_path_along_worst_axis_1e-16_ohm_m2": 9.97}, "ground_state": {"method": "r²SCAN", "program": "dft", "energy_above_hull_meV_per_atom": 55, "magnetic_order": "none"}, "notes_on_the_results": {"notes": ["The plasma frequency is 5.71 eV in the ab plane and 5.76 along c, with a root mean square of 5.73. On their own k-mesh, these sums have 0.63 states per eV and atom at the Fermi level.", "The resistivity times λ is 9.45 × 10⁻¹⁶ Ω m² in the ab plane and 9.97 along c, with a harmonic mean of 9.62."]}, "run_times": {"this_property": ["r²SCAN single point with band energies, 2 runs (6 atoms, 384 k-points): 20 s (bands at 72 k-points) and 22 s (bands at 180 k-points) on 4 vCPUs (Intel Xeon).", "r²SCAN single point with band energies, 8 runs (6 atoms, 384 k-points): from 9 s (bands at 320 k-points) to 23 s (bands at 1,050 k-points) on 16 vCPUs (Intel Xeon), summing to 2.1 min.", "BoltzTraP2, band interpolation and Boltzmann transport, 5 runs (6 atoms): from 11 s (5 bands, 72 irreducible k-points) to 76 s (6 bands, 2,730 irreducible k-points) on 4 vCPUs (AMD EPYC), summing to 2.3 min.", "Together these used 45 vCPU-minutes."]}}